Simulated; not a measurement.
{"formula": "C4H10Co2Cs2O12P4", "space_group": "P2_1/c", "property": "magnetic ground state among collinear orders", "method": {"name": "r²SCAN+rVV10", "program": "dft", "known_error": "On insulators without a U in our tests, it told rightly whether a magnet has a net moment or is an antiferromagnet in 124 of 135, missed measured ordered moments by 0.4 μB on average, and gave an order to 9 of 22 that really have none. Its competing phases and elements may have used any of our builds. Put on one zero, their energies agreed within 0.13 meV per atom in nine of ten, but about one magnetic run in fifty ended in another state."}, "notes": ["The moments are spins alone, and a site's is that within a sphere whose radius is about 0.4 of its atom's shortest bond.", "A label such as O1 counts that element's sites, in the structure's order.", "Without a U, the gap in r²SCAN+rVV10 of a compound with moments on an open d shell can be several times too narrow."], "caution": "Some of these results are doubtful; see the notes after them.", "values": {"magnetic_order": "antiferromagnetic", "kind_of_order_is_decided_in_this_method": true, "net_moment_μB_per_formula_unit": 0.0, "site_moments_μB": {"Co": [2.46, -2.46], "O1": [0.04, -0.04], "O3": [0.04, -0.04], "O5": [0.04, -0.04], "O6": [0.04, -0.04]}, "list_of_orders": [{"order": "spins opposed in all of the Co–Co pairs at 5.41 Å, all at 6.29 Å, all at 6.50 Å and none at 7.32 Å", "energy_meV_per_magnetic_atom": -4.7}, {"order": "the ground state's order (spins opposed in all of the Co–Co pairs at 5.41 Å, all at 6.29 Å, none at 6.50 Å and none at 7.32 Å)", "energy_meV_per_magnetic_atom": -4.7}, {"order": "spins opposed in none of the Co–Co pairs at 5.41 Å, all at 6.29 Å, all at 6.50 Å and all at 7.32 Å", "energy_meV_per_magnetic_atom": -4.5}, {"order": "spins opposed in none of the Co–Co pairs at 5.41 Å, all at 6.29 Å, none at 6.50 Å and all at 7.32 Å", "energy_meV_per_magnetic_atom": -4.5}, {"order": "parallel spins", "energy_meV_per_magnetic_atom": 0}]}, "structure": {"cell": {"a": 8.115, "b": 9.591, "c": 10.765, "beta": 101.35}, "sites": [["Cs", "4e", 0.2425, 0.0718, 0.4154], ["Co", "4e", 0.2513, 0.7229, 0.1689], ["H", "4e", 0.0456, 0.5451, 0.6398], ["H", "4e", 0.1593, 0.0267, 0.9459], ["H", "4e", 0.2462, 0.1935, 0.717], ["H", "4e", 0.3852, 0.6216, 0.4424], ["H", "4e", 0.3962, 0.1143, 0.0512], ["C", "4e", 0.0315, 0.5124, 0.4386], ["C", "4e", 0.491, 0.5503, 0.4435], ["P", "4e", 0.0243, 0.6933, 0.3918], ["P", "4e", 0.4597, 0.0392, 0.7935], ["O", "4e", 0.0714, 0.7009, 0.2609], ["O", "4e", 0.1573, 0.2413, 0.1163], ["O", "4e", 0.1478, 0.7221, 0.9897], ["O", "4e", 0.3204, 0.1472, 0.8024], ["O", "4e", 0.3762, 0.6085, 0.7216], ["O", "4e", 0.4058, 0.5634, 0.1843]], "relaxed_in": "r²SCAN+rVV10", "starting_structure": "a measured one from the Crystallography Open Database"}, "ground_state": {"method": "r²SCAN+rVV10", "program": "dft", "energy_above_hull_meV_per_atom": 50}, "notes_on_the_results": {"notes": ["By their coarse meshes of k-points, the list's energies can be several meV off.", "Spins are opposed in all of the Co–Co pairs at 5.41 Å and in all at 6.29 Å. The spins form (001) layers 1.7 to 3.6 Å apart, two up and two down.", "This is the lowest state found from 14 collinear starts. The list's distances and energies, per Co, are from rougher runs with fewer k-points, on the structure relaxed from parallel spins. With the full k-points, and relaxed only where that promised a gain, this state lies 4.7 meV per Co below parallel spins. Relaxing this order promised next to no gain, so its structure is the one to which the parallel start relaxed. The list leaves out further states, from −2.4 up."]}}